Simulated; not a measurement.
{"formula": "C17H18O3", "space_group": "P-1", "property": "orbital make-up of the electronic states", "method": {"name": "r²SCAN+rVV10, with Löwdin's projections of the states", "program": "our DFT code", "known_error": "In our tests on 61 crystals, our DFT code and VASP agreed within 0.05 eV on a centre and 1 point on a share nine times in ten, but another choice of orbitals often changes a share by 10 to 60% of itself, and typically moves a centre by 0.1 eV, or by 0.3 for an early metal's d and 0.7 for a metal's p."}, "notes": ["Our DFT code projects the states on free atoms' orbitals, made orthogonal by Löwdin's method, and our own script averages over energy, so counts and shares are approximate.", "A shell's centre is the mean energy of the middle 80% of its filled states, over all its element's atoms, and its marks are the means around their 10% and 90% points. Its count includes its share of the bonds, so a formally empty shell has one too.", "Energies are from the valence-band top, and states are counted down to −12 eV. A shell may have gaps between its marks, so its centre is a mean and needn't be a level. Weight in a distant band can pull a mark far out, and the centre too.", "The shares of the highest filled and the lowest empty state are means over any states that are degenerate with them. Those within 0.3 eV can differ, since a flatter band nearby can outweigh that state.", "The rest of the states lies in shells that aren't named, such as most elements' outer s, or in no orbital, as between the atoms.", "The remaining notes are on the crystal's structure and ground state.", "In a crystal of molecules, the gap in r²SCAN+rVV10 was typically 35 to 45% narrower than by G₀W₀ in our tests."], "caution": "Some of these results are doubtful; see the notes after them.", "structure": {"cell": {"a": 6.182, "b": 9.144, "c": 11.666, "alpha": 87.42, "beta": 88.63, "gamma": 86.6}, "sites": [["C", "2i", 0.0272, 0.252, 0.4312], ["C", "2i", 0.0224, 0.915, 0.1997], ["C", "2i", 0.0643, 0.8701, 0.3262], ["C", "2i", 0.0695, 0.2607, 0.3137], ["C", "2i", 0.0738, 0.5889, 0.154], ["C", "2i", 0.0915, 0.31, 0.9027], ["C", "2i", 0.1436, 0.1949, 0.6314], ["C", "2i", 0.1672, 0.1731, 0.8364], ["C", "2i", 0.1931, 0.2136, 0.5088], ["C", "2i", 0.2078, 0.6608, 0.9795], ["C", "2i", 0.2481, 0.5719, 0.0853], ["C", "2i", 0.2615, 0.2256, 0.7222], ["C", "2i", 0.2785, 0.2296, 0.2707], ["C", "2i", 0.3323, 0.0824, 0.9091], ["C", "2i", 0.4023, 0.1813, 0.464], ["C", "2i", 0.4444, 0.1893, 0.3464], ["C", "2i", 0.4664, 0.4229, 0.6468], ["H", "2i", 0.0261, 0.9684, 0.8088], ["H", "2i", 0.0617, 0.7112, 0.7451], ["H", "2i", 0.0485, 0.5387, 0.2386], ["H", "2i", 0.1046, 0.963, 0.3758], ["H", "2i", 0.1369, 0.7258, 0.5363], ["H", "2i", 0.1665, 0.8968, 0.1451], ["H", "2i", 0.2013, 0.7886, 0.3332], ["H", "2i", 0.2365, 0.3679, 0.9211], ["H", "2i", 0.2549, 0.042, 0.9884], ["H", "2i", 0.3114, 0.2351, 0.179], ["H", "2i", 0.3087, 0.4746, 0.6231], ["H", "2i", 0.3957, 0.5046, 0.1], ["H", "2i", 0.3981, -0.0119, 0.8626], ["H", "2i", 0.3932, 0.8373, 0.6866], ["H", "2i", 0.4658, 0.1481, 0.9316], ["H", "2i", 0.4385, 0.4984, 0.3124], ["H", "2i", 0.4493, 0.6149, 0.4308], ["H", "2i", 0.4699, 0.856, 0.4775], ["O", "2i", 0.008, 0.7314, 0.9886], ["O", "2i", 0.3208, 0.6752, 0.8937], ["O", "2i", 0.4386, 0.305, 0.7294]], "relaxed_in": "r²SCAN+rVV10", "starting_structure": "a measured one from the Crystallography Open Database"}, "values": {"filled_shells": {"C 2p": {"electrons_per_atom": 2.8, "centre_eV": -5.23, "lower_mark_eV": -9.6, "upper_mark_eV": -1.8}, "H 1s": {"electrons_per_atom": 0.7, "centre_eV": -5.81, "lower_mark_eV": -10.1, "upper_mark_eV": -3.0}, "O 2p": {"electrons_per_atom": 4.4, "centre_eV": -4.73, "lower_mark_eV": -8.9, "upper_mark_eV": -1.9}}, "shares_within_0.3_eV_of_the_valence_band_top_percent": {"C 2p": 77, "O 2p": 15, "H 1s": 6, "the rest": 2}, "shares_within_0.3_eV_of_the_conduction_band_bottom_percent": {"C 2p": 75, "O 2p": 16, "H 1s": 4, "the rest": 5}, "shares_of_the_highest_filled_state_percent": {"C 2p": 77, "O 2p": 15, "H 1s": 6, "the rest": 2}, "shares_of_the_lowest_empty_state_percent": {"C 2p": 76, "O 2p": 14, "H 1s": 6, "the rest": 5}}, "ground_state": {"method": "r²SCAN+rVV10", "program": "our DFT code", "energy_above_hull_meV_per_atom": 191, "magnetic_order": "none"}, "notes_on_the_results": {"notes": ["What a shell has below the lowest energy that is counted, as in the 2s bands of N, O and F, is left out, so its count can be short. That limit may run through a band here, so the marks and centres of H 1s may depend on it."]}, "run_times": {"this_property": ["Our DFT code, r²SCAN+rVV10 single point with density of states (76 atoms, 36 k-points, 270-point k-mesh for the density of states): 85 s on 16 vCPUs (AMD EPYC)."]}}